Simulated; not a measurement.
{"fragment": "ZrHBr3", "formula": "ZrHBr3", "face": "D0₂₃-ZrAl₃(110)", "about": "Part of a network of reactions for the thermal atomic layer deposition of ZrAl3 on itself. The slab was cut from the crystal at rev-vdW-DF2's lattice (a = 4.007, c = 17.296 Å), and is 8.6 Å thick, with its lowest 57% of atoms held and Al outermost. In rev-vdW-DF2 it had the lowest surface energy of 26 endings of 5 low-index faces that aren't polar, each in its smallest cell, at chemical potentials midway between those of the film's equilibria with its two neighbouring solids. In rev-vdW-DF2's tests of this slab with Cl, CO and an adatom, a finer k-mesh than the energies' moved an energy of adsorption by up to 0.03 eV (1.9%), a wider cell (where the site was the same) by 0.01 eV (0.7%), and more held layers by 0.05 eV (3.6%), where the percentages are of those energies' mean size. The film is taken to be this form of the crystal, though it may grow in another, or be amorphous.", "method": "Plane-wave PAW DFT. rev-vdW-DF2 made the structures and vibrations, from starts that learned potentials proposed, and r²SCAN+rVV10, optB88-vdW and RPBE are single points on those structures. optB88-vdW is close kin to rev-vdW-DF2, so their agreement shows little, and RPBE has no dispersion, so it binds large fragments too weakly. A star marks what is adsorbed. Each fragment is alone in its cell on a clean face, where a film that grows is crowded and rough. Energies are electronic, with no zero-point energy unless they say so. The slab is Al66Zr18, with its lowest 48 atoms held, in a cell of 1.47 nm² by 25 Å, with a dipole correction. Its k-mesh is 2×2 shifted for structures and 3×3 shifted for energies, which are extrapolated from a Gaussian smearing of 0.2 eV. Each energy had a search for lower electronic states. rev-vdW-DF2's also tested for a magnet, and the other methods have spin only where it found one. Free molecules and solids were relaxed in rev-vdW-DF2 too, in cells and meshes of their own, and each method has one cutoff for them and the slab. Atoms count as bonded within 1.22 times the sum of their covalent radii plus 0.1 Å, and hollows of different stacking aren't told apart. Wavenumbers are with the slab held still, so by the reduced mass the stretch of a bond to one of its atoms is too low, by up to about half where that atom is much the lighter.", "search": "The learned potential PET-MAD relaxed 112 starts, which were made by docking it at random sites. It then tried 64 changes to the lowest. Another learned potential relaxed 144 more starts. DFT relaxed 5 of the proposed structures.", "known_errors": ["Against 9 binding energies of H, O and small molecules on Ru, Rh and Ir, derived from measurements, the mean absolute error was 0.33 eV (29% of the mean size) in rev-vdW-DF2, 0.49 (43%) in r²SCAN+rVV10, 0.33 (29%) in optB88-vdW and 0.29 (25%) in RPBE. In rev-vdW-DF2, all of them were too strong. RPBE's error is mostly that of NH₃ and two alkanes, which it binds too weakly or not at all. In rev-vdW-DF2, 7 differences between them of over 0.2 eV (0.61 on average) were 25% off, and 100% had the right sign. So rev-vdW-DF2 missed our pass mark (0.2 eV and 25%, with differences under 50% off and 85% right in sign). Trends between faces are barely tested. No measured case had a halogen, a precursor or a large ligand, or was on Mo or a compound.", "In all 26 whole reactions that were checked against tabulated enthalpies (of metal halides, carbonyls and RuO₄), all four methods put the way from the gaseous precursor to the film too far uphill, by a mean 1.6 to 1.9 eV a molecule (47% to 57% of the mean size). Their spread doesn't show this error, and how it's shared among the steps is unknown.", "A random 75 early fragments were searched again, about three times as hard and from another seed. In rev-vdW-DF2 that found a state over 0.1 eV lower (3% of a mean formation energy) in 6 of them, by at most 0.8 eV. The larger ones among them had had about 50 to 65 starts on PET-MAD, where later ones have 112."], "first_starts_that_became_something_else_on_PET-MAD": {"ZrHBr2* + Br*": 2}, "formation_energy_eV": {"reaction": "Zr(solid) + 3 HBr(g) → ZrHBr3* + H2(g)", "rev-vdW-DF2": -6.61, "r²SCAN+rVV10": -7.09, "optB88-vdW": -6.82, "RPBE": -5.53, "range": "1.56 eV, 24% of their mean size (0.48 eV without RPBE)", "signs": "agree"}, "in_rev-vdW-DF2": {"bonded": "Zr to 4 Al and 1 Zr; Br to 1 Al (×3); H to 1 Al", "bonds_to_the_slab_Å": {"Zr1–Al(s)": [2.96, 3.08, 3.14, 3.15], "Zr1–Zr(s)": [2.99], "Br2–Al(s)": [2.69], "Br3–Al(s)": [2.55], "Br4–Al(s)": [2.62], "H5–Al(s)": [1.74]}, "own_bonds_Å": {"Zr1–Br2": 2.64, "Zr1–Br3": 2.73, "Zr1–Br4": 2.65, "Zr1–H5": 2.0}, "bader_charge_e": -1.39, "bader_charges_e": {"Zr1": 1.39, "Br2": -0.67, "Br3": -0.72, "Br4": -0.69, "H5": -0.71}, "work_function_eV": {"clean": 4.21, "with_it": 4.36}, "d_band_centre_of_the_bonded_atoms_when_clean_eV": 1.24, "largest_move_of_a_slab_atom_Å": 0.18, "poses_and_their_eV_above_it_on_the_structures_mesh": [["Zr to 4 Al and 1 Zr; Br to 1 Al (×3); H to 1 Al", 0.0], ["Zr to 4 Al and 1 Zr; Br to 1 Al (×3); H to 1 Al", 0.06], ["Zr to 5 Al; Br to 1 Al (×3); H to 1 Al", 0.14], ["Zr to 5 Al; Br to 1 Al (×3); H to 1 Al", 0.18], ["Zr to 5 Al and 1 Zr; Br to 1 Al (×3); H to 1 Al and 1 Zr", 0.52]], "structure_Å": "Zr1 0.00 0.00 1.52; Br2 2.44 0.33 2.46; Br3 0.09 -2.54 2.53; Br4 -2.50 0.21 2.39; H5 -0.21 1.99 1.53; Zr(s) 0.15 -0.24 -1.46; Al(s) 2.65 -0.69 -0.01; Al(s) 0.69 -2.70 0.06; Al(s) -2.52 0.29 -0.23; Al(s) -0.40 2.41 -0.15"}, "run_times": ["a search for a fragment's poses with the learned potential PET-MAD (89 atoms): 512 s on 16 vCPUs (AMD EPYC).", "relaxations with a learned potential, and not DFT (89 atoms): 24 s on one shared H100.", "rev-vdW-DF2 relaxation of a slab, 6 runs (84 to 89 atoms): 34 to 243 s each on 16 vCPUs (AMD EPYC, Intel Xeon).", "rev-vdW-DF2 single point on a slab, with a search for lower electronic states, 3 runs (84 to 89 atoms): 63 to 920 s each on 16 vCPUs (AMD EPYC, Intel Xeon).", "r²SCAN+rVV10 single point on a slab, with a search for lower electronic states, 2 runs (84 to 89 atoms): 99 to 256 s each on 16 vCPUs (AMD EPYC, Intel Xeon).", "optB88-vdW single point on a slab, with a search for lower electronic states, 2 runs (84 to 89 atoms): 56 to 95 s each on 16 vCPUs (AMD EPYC, Intel Xeon).", "RPBE single point on a slab, with a search for lower electronic states, 2 runs (84 to 89 atoms): 31 to 45 s each on 16 vCPUs (AMD EPYC, Intel Xeon).", "rev-vdW-DF2 force constants of an adsorbate by finite differences in the DFT code (89 atoms): 1,283 s on 16 vCPUs (Intel Xeon)."]}